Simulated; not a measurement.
{"material": "amorphous SiO₂/largely crystalline HfO₂ with an oxide layer of Sr", "family": "dipole layers between amorphous silica and largely crystalline hafnia", "design": {"dopant": "Sr", "codopant": null, "share": 50}, "added_cations_1e14_per_cm2": {"Sr": 7.26}, "method": "Learned potentials made this structure. NEP89 quenched the two films, and PET-MAD relaxed them, and then, with every mass set to 25 u, melted the middle of the stack at 5000 K, held it at 3200 K for 4.5 ps, cooled it to 1400 K in 9 ps and then to 100 K, and relaxed it. r²SCAN at 500 eV (PAW, Γ point, dipole correction) then relaxed it for up to 12 steps, towards 0.12 eV/Å. Atoms tagged 0 stayed where the potentials put them, and those tagged 2 moved as one body. The undoped stacks' and crystalline oxides' values were calculated beforehand in the DFT code, with the same PAW files. A threshold shift is the vacuum step of a blank, which is the same stack with a layer of HfO₂, less this stack's.", "check_against_measurements": "This method missed its check: for six elements, differences between mean shifts were 0.32 V off, where 0.25 was allowed and predicting no change gives 0.44. That supports a large change's direction, and not its size. The other quantities are unchecked. Measured with Sr alone, in other stacks: the most negative of five caps of unknown dose (Kirsch et al., Applied Physics Letters, 2008), whose shifts were 0.25 to 0.6 V in size (Sivasubramani et al., VLSI Symposium 2007).", "limits": "There is no silicon channel, gate metal or fixed charge, and the layer was put at the interface by hand. The potentials have no explicit long-range electrostatics. PET-MAD's energies favour large dipoles more than r²SCAN's do, so it probably exaggerates differences between layers. The slab's free faces can set its gap. The melt's height is fixed by an assumed volume for each oxide, which the added thickness mostly repeats.", "note": "This is one small glass. Its step scatters from glass to glass by 0.6 to 1.2 V, depending on the layer, so only the mean of many is a prediction. A state's shares are as the DFT code divides it among the atoms, and another division would give other shares.", "zero_of_the_shifts": "The blank only adds HfO₂ to HfO₂, which should shift nothing, yet its vacuum step lies 0.26 ± 0.05 V from that of the stack with no layer, for an unknown cause. So the zero of these shifts is unsure by about that much, and those from the blank were mostly more negative than the measured ones.", "threshold_shift_of_all_cells_V": {"mean": -1.185, "standard_error": 0.085, "cells": 127, "mean_from_the_stack_with_no_layer": -0.909}, "r2SCAN": {"vacuum_step_hafnia_less_silica_eV": -1.929, "slab_gap_eV": 3.429, "highest_filled_state_shares": {"Si": 0.04, "O": 0.95, "Hf": 0.0, "Sr": 0.01}, "lowest_empty_state_shares": {"Si": 0.0, "O": 0.39, "Hf": 0.61, "Sr": 0.0}, "threshold_shift_V": 0.012, "largest_force_left_eV_per_angstrom": 0.078, "dopants": {"Sr": {"effective_coordination_number": 4.96, "oxygen_bond_angstrom": 2.493, "share_of_its_oxygens_on_Si": 0.44, "share_of_its_oxygens_on_Hf": 0.56}}, "Si_O_Si_bridges": 44, "oxygens_on_one_Si": 8, "O_O_bonds": 0}, "structure_from_the_learned_potentials": {"cell_angstrom": [10.5, 10.5, 29.0], "elements": "Si Si O O Si O Si O O O O O Si O O O Si O O O O Si O O Si O O O O O Si O O O O O O Si O O Si O O O Si O O O O O O Si O Si O O O Si O Si Si O Si Si Si Si Si O Si O Si O O O O Hf O Hf O O Hf O O Hf Hf Hf O Hf Hf O Hf O O O O O O O O Hf Hf O O O Hf Hf O Hf O O O O O Hf O O Hf Hf O O O Hf O O O O O Hf O O O Hf Hf O O O O Hf Hf Hf O O O O Sr O O Sr Sr Sr O O Sr O O Sr O O Sr Sr", "tags": "1110110010101001010011110011100110001110111001110010000001111010000001102221222211111211211112222121222122122211211222111121112111222122112121211111111111111111", "positions_angstrom": [[0.668, 8.39, 10.45], [9.868, 4.13, 11.76], [9.76, 7.711, 9.916], [8.092, 8.083, 7.764], [0.074, 2.423, 9.082], [0.457, 9.743, 11.435], [3.524, 4.917, 7.789], [3.116, 3.634, 6.845], [1.62, 8.855, 9.212], [4.098, 6.416, 5.298], [4.184, 1.509, 13.878], [0.769, 2.7, 5.868], [1.346, 0.092, 12.549], [2.774, 8.664, 6.268], [2.64, 6.227, 7.43], [7.576, 1.577, 9.74], [5.498, 5.743, 5.93], [0.063, 3.363, 10.429], [1.29, 6.825, 5.342], [4.812, 10.078, 5.862], [4.022, 7.39, 12.611], [4.818, 3.543, 10.071], [0.301, 5.247, 12.366], [3.464, 9.72, 11.05], [6.309, 0.128, 6.056], [5.06, 5.32, 7.436], [4.168, 7.838, 9.854], [5.913, 8.986, 11.791], [3.582, 4.438, 9.366], [6.863, 2.955, 7.499], [2.055, 2.389, 6.825], [5.17, 2.234, 9.204], [2.037, 9.682, 13.654], [10.346, 6.828, 7.683], [1.585, 2.335, 8.383], [8.13, 5.674, 8.777], [0.169, 0.835, 13.507], [8.633, 0.55, 10.416], [2.203, 1.434, 12.109], [6.619, 6.899, 5.874], [9.226, 1.572, 13.301], [9.988, 0.957, 9.555], [7.201, 6.987, 10.832], [3.594, 10.123, 8.297], [2.75, 7.057, 6.037], [8.426, 4.673, 11.229], [6.046, 4.602, 10.222], [8.071, 9.536, 10.45], [6.418, 1.572, 5.297], [9.166, 7.465, 5.442], [8.606, 0.991, 11.946], [3.431, 10.082, 6.69], [10.021, 4.987, 5.931], [7.791, 7.989, 6.156], [2.642, 0.963, 6.327], [6.151, 4.342, 5.322], [6.517, 0.387, 7.641], [4.437, 8.385, 11.439], [1.432, 7.386, 11.378], [3.186, 9.153, 9.523], [3.39, 2.39, 12.784], [9.66, 3.036, 7.852], [7.422, 5.476, 10.274], [9.029, 7.041, 8.603], [10.364, 6.546, 6.072], [6.956, 3.012, 5.866], [6.589, 1.735, 8.526], [8.534, 3.008, 5.47], [9.867, 3.431, 6.277], [9.477, 3.147, 13.02], [7.458, 8.458, 11.567], [7.341, 9.453, 5.603], [5.874, 7.398, 23.697], [8.266, 9.146, 21.69], [3.066, 0.397, 23.645], [5.617, 3.895, 18.197], [5.545, 2.147, 21.886], [9.683, 0.393, 22.175], [5.873, 0.398, 23.698], [3.017, 9.148, 21.688], [0.765, 7.8, 16.912], [9.68, 7.439, 15.81], [9.804, 2.062, 18.078], [3.088, 2.182, 19.593], [0.277, 3.979, 18.059], [7.018, 9.146, 23.275], [3.778, 7.398, 19.883], [8.191, 2.155, 19.465], [4.432, 7.397, 22.171], [1.259, 5.973, 18.225], [2.851, 9.305, 19.532], [4.287, 2.149, 17.98], [7.018, 0.491, 19.71], [5.545, 5.646, 21.885], [3.016, 2.148, 21.688], [0.624, 0.394, 23.701], [3.016, 5.65, 21.688], [6.604, 6.001, 18.413], [8.314, 3.898, 23.649], [8.261, 5.504, 19.521], [1.77, 5.644, 23.276], [5.874, 3.898, 23.699], [0.294, 9.146, 21.888], [3.954, 9.236, 17.878], [7.019, 5.646, 23.276], [1.769, 2.145, 23.276], [2.164, 7.267, 15.69], [7.018, 2.146, 23.276], [0.624, 3.895, 23.703], [3.065, 3.897, 23.644], [5.688, 7.444, 16.079], [5.984, 10.466, 16.335], [8.266, 2.148, 21.691], [5.144, 7.411, 17.923], [1.751, 3.709, 19.473], [3.066, 7.397, 23.647], [9.682, 7.395, 22.176], [4.433, 3.898, 22.171], [4.222, 0.394, 20.039], [9.109, 5.074, 17.732], [7.02, 3.843, 19.719], [2.797, 5.534, 19.496], [0.294, 5.645, 21.889], [9.547, 3.904, 20.036], [1.371, 3.439, 16.551], [9.015, 7.37, 19.985], [0.293, 2.145, 21.891], [5.607, 0.354, 18.197], [4.241, 3.953, 20.01], [1.089, 8.732, 18.835], [0.626, 7.395, 23.7], [1.771, 9.144, 23.275], [9.682, 3.894, 22.176], [8.971, 9.499, 17.827], [8.315, 7.397, 23.65], [8.315, 0.396, 23.648], [6.82, 2.16, 17.877], [8.121, 9.206, 19.592], [4.433, 0.398, 22.173], [0.096, 0.144, 18.226], [5.544, 9.148, 21.885], [9.516, 0.318, 20.066], [8.266, 5.649, 21.691], [4.045, 5.53, 17.943], [3.089, 4.961, 15.675], [2.779, 3.672, 13.57], [8.284, 8.349, 12.941], [6.15, 2.062, 15.201], [2.634, 5.446, 11.67], [0.14, 7.504, 13.423], [1.825, 0.694, 19.169], [4.235, 3.108, 11.519], [1.825, 1.401, 15.281], [8.309, 1.257, 14.559], [6.353, 8.78, 18.769], [8.1, 9.465, 15.442], [5.81, 4.219, 16.258], [0.826, 9.926, 16.508], [3.974, 8.782, 14.718], [7.612, 5.901, 16.01]]}, "structure_after_r2SCAN": {"cell_angstrom": [10.5, 10.5, 29.0], "elements": "Si Si O O Si O Si O O O O O Si O O O Si O O O O Si O O Si O O O O O Si O O O O O O Si O O Si O O O Si O O O O O O Si O Si O O O Si O Si Si O Si Si Si Si Si O Si O Si O O O O Hf O Hf O O Hf O O Hf Hf Hf O Hf Hf O Hf O O O O O O O O Hf Hf O O O Hf Hf O Hf O O O O O Hf O O Hf Hf O O O Hf O O O O O Hf O O O Hf Hf O O O O Hf Hf Hf O O O O Sr O O Sr Sr Sr O O Sr O O Sr O O Sr Sr", "tags": "1110110010101001010011110011100110001110111001110010000001111010000001102221222211111211211112222121222122122211211222111121112111222122112121211111111111111111", "positions_angstrom": [[0.64, 8.4, 10.384], [9.793, 4.103, 11.716], [9.725, 7.698, 9.923], [8.092, 8.083, 7.764], [0.069, 2.405, 9.062], [0.371, 9.726, 11.356], [3.524, 4.917, 7.789], [3.116, 3.634, 6.845], [1.571, 8.853, 9.131], [4.098, 6.416, 5.298], [3.787, 1.608, 13.845], [0.769, 2.7, 5.868], [1.297, 0.06, 12.438], [2.774, 8.664, 6.268], [2.64, 6.227, 7.43], [7.578, 1.603, 9.744], [5.498, 5.743, 5.93], [0.017, 3.344, 10.405], [1.29, 6.825, 5.342], [4.812, 10.078, 5.862], [4.054, 7.201, 12.388], [4.79, 3.493, 10.042], [0.173, 5.29, 12.253], [3.43, 9.608, 10.992], [6.309, 0.128, 6.056], [5.06, 5.32, 7.436], [4.139, 7.785, 9.693], [5.861, 8.964, 11.663], [3.558, 4.397, 9.34], [6.863, 2.955, 7.499], [2.055, 2.389, 6.825], [5.15, 2.197, 9.165], [2.011, 9.616, 13.51], [10.346, 6.828, 7.683], [1.585, 2.335, 8.383], [8.13, 5.674, 8.777], [0.217, 0.834, 13.467], [8.636, 0.536, 10.356], [2.12, 1.329, 11.809], [6.619, 6.899, 5.874], [9.254, 1.534, 13.265], [9.98, 0.928, 9.48], [7.127, 6.958, 10.751], [3.594, 10.123, 8.297], [2.75, 7.057, 6.037], [8.321, 4.611, 11.22], [5.999, 4.569, 10.173], [8.018, 9.542, 10.333], [6.418, 1.572, 5.297], [9.166, 7.465, 5.442], [8.67, 0.938, 11.894], [3.431, 10.082, 6.69], [10.021, 4.987, 5.931], [7.791, 7.989, 6.156], [2.642, 0.963, 6.327], [6.151, 4.342, 5.322], [6.517, 0.387, 7.641], [4.427, 8.281, 11.286], [1.437, 7.423, 11.306], [3.144, 9.105, 9.453], [3.134, 2.375, 12.59], [9.66, 3.036, 7.852], [7.372, 5.44, 10.225], [9.029, 7.041, 8.603], [10.364, 6.546, 6.072], [6.956, 3.012, 5.866], [6.589, 1.735, 8.526], [8.534, 3.008, 5.47], [9.867, 3.431, 6.277], [9.441, 3.121, 12.987], [7.401, 8.448, 11.417], [7.341, 9.453, 5.603], [5.381, 6.856, 23.254], [7.773, 8.605, 21.247], [2.573, -0.145, 23.202], [5.191, 3.374, 17.756], [5.052, 1.606, 21.443], [9.19, -0.148, 21.732], [5.38, -0.144, 23.254], [2.524, 8.606, 21.245], [0.301, 7.246, 16.582], [9.249, 6.95, 15.468], [9.338, 1.53, 17.671], [2.649, 1.659, 19.14], [-0.196, 3.415, 17.624], [6.524, 8.605, 22.832], [3.3, 6.872, 19.417], [7.725, 1.61, 19.032], [3.939, 6.856, 21.728], [0.813, 5.454, 17.806], [2.424, 8.79, 19.061], [3.83, 1.614, 17.501], [6.541, -0.045, 19.289], [5.052, 5.105, 21.442], [2.523, 1.606, 21.245], [0.131, -0.148, 23.258], [2.523, 5.109, 21.245], [6.138, 5.487, 18.075], [7.821, 3.356, 23.206], [7.82, 4.972, 19.077], [1.276, 5.102, 22.832], [5.38, 3.356, 23.256], [-0.199, 8.604, 21.444], [3.491, 8.72, 17.384], [6.526, 5.105, 22.833], [1.276, 1.603, 22.832], [1.702, 6.873, 15.307], [6.525, 1.604, 22.833], [0.131, 3.353, 23.26], [2.571, 3.355, 23.2], [5.197, 6.801, 15.716], [5.577, 9.95, 15.849], [7.773, 1.606, 21.248], [4.696, 6.826, 17.544], [1.288, 3.166, 19.037], [2.573, 6.856, 23.204], [9.188, 6.853, 21.733], [3.94, 3.356, 21.728], [3.748, -0.134, 19.596], [8.667, 4.562, 17.293], [6.576, 3.298, 19.271], [2.334, 4.977, 19.065], [-0.199, 5.103, 21.446], [9.086, 3.365, 19.605], [0.958, 2.921, 16.172], [8.56, 6.837, 19.555], [-0.2, 1.604, 21.447], [5.179, -0.184, 17.723], [3.78, 3.402, 19.58], [0.621, 8.257, 18.461], [0.132, 6.853, 23.257], [1.277, 8.602, 22.831], [9.188, 3.353, 21.733], [8.467, 8.988, 17.433], [7.822, 6.856, 23.207], [7.822, -0.146, 23.205], [6.375, 1.594, 17.441], [7.621, 8.662, 19.166], [3.94, -0.143, 21.729], [-0.384, -0.388, 17.811], [5.051, 8.606, 21.442], [9.052, -0.22, 19.639], [7.773, 5.107, 21.247], [3.595, 4.952, 17.528], [2.547, 4.548, 15.277], [2.41, 3.702, 13.108], [8.225, 8.337, 12.781], [5.952, 1.656, 14.825], [2.499, 5.416, 11.414], [0.041, 7.448, 13.272], [1.458, 0.206, 18.466], [4.225, 3.012, 11.472], [1.878, 0.796, 15.401], [8.279, 1.147, 14.461], [5.864, 8.269, 18.327], [7.994, 9.23, 15.046], [5.532, 3.741, 15.892], [0.227, 9.364, 16.072], [3.783, 8.353, 14.519], [7.245, 5.453, 15.5]]}, "run_times": ["melt and quench of 2 cells with the learned potential PET-MAD, 64 runs (160 atoms): 2,060 to 5,392 s each on 4 vCPUs (AMD EPYC, Intel Xeon).", "r²SCAN relaxation, 127 runs (160 atoms): 83 to 706 s each on 16 vCPUs (AMD EPYC, Intel Xeon).", "HSE06 single point, 4 runs (160 atoms): 406 to 810 s each on 16 vCPUs (AMD EPYC, Intel Xeon)."]}